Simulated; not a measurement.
{"formula": "ZrWMoO8", "space_group": "R3", "property": "Bader charges", "method": {"name": "r²SCAN, with Bader's analysis of the density", "program": "our DFT code", "known_error": "In our tests on over 100 crystals, our DFT code's and VASP's mean charges of an element differed by 0.01 e in the median, and by about 0.3 e at most, in perchlorates, where our DFT code's match a calculation with all the electrons."}, "notes": ["Sites are numbered by element in the order of the structure's list, and are given only where an element's atoms differ by 0.05 e or more.", "A Bader charge is not an oxidation state: in a salt it's usually smaller, and in an alloy it also counts how the atoms share the space.", "Our own script averages the atoms' charges, and gives any maximum of the density on a bond between two like atoms of a non-metal or metalloid to those atoms.", "The values leave out spin–orbit coupling.", "The remaining notes are on the crystal's structure and ground state.", "In a wide-gap oxide of Ti, V, Nb, Ta, Mo or W, the gap in r²SCAN is typically 0 to 15% below the measured edge of absorption, by our tests."], "values": {"mean_charges_e": {"Zr": 2.78, "W": 3.05, "Mo": 2.82, "O": -1.08}, "charges_of_unlike_sites_e": {"O1": -1.08, "O2": -1.08, "O3": -1.09, "O4": -1.03, "O5": -0.97, "O6": -1.13, "O7": -1.14, "O8": -1.14}, "mean_basin_volumes_Å3": {"Zr": 10.2, "W": 10.6, "Mo": 10.2, "O": 16.6}}, "structure": {"cell": {"a": 9.86, "c": 17.682}, "sites": [["Zr", "3a", 0, 0, 0], ["Zr", "3a", 0, 0, 0.2926], ["Zr", "3a", 0, 0, 0.5881], ["W", "9b", 0.0053, 0.7019, 0.8587], ["Mo", "9b", 0.0355, 0.3607, 0.3951], ["O", "9b", 0.004, 0.1731, 0.659], ["O", "9b", 0.0207, 0.1837, 0.3603], ["O", "9b", 0.0224, 0.1888, 0.0623], ["O", "9b", 0.0463, 0.5957, 0.436], ["O", "9b", 0.1173, 0.3784, 0.4841], ["O", "9b", 0.1688, 0.6872, 0.8938], ["O", "9b", 0.1669, 0.6719, 0.5954], ["O", "9b", 0.1691, 0.689, 0.1919]], "relaxed_in": "r²SCAN", "starting_structure": "a calculated one from the Alexandria database"}, "ground_state": {"method": "r²SCAN", "program": "our DFT code", "energy_above_hull_meV_per_atom": 20, "magnetic_order": "none"}, "notes_on_the_results": {"notes": ["The remaining notes are on the crystal's structure and ground state.", "An estimate puts this formula's other structure higher. It rests on a stored DFT result in our DFT code's r²SCAN+D4, shifted by a fit to the scale of our DFT code's r²SCAN. Only the shift depends on a structure that a learned potential relaxed."]}, "run_times": {"this_property": ["Our DFT code, r²SCAN single point with Bader charges (33 atoms, 80 k-points): 30 s on 16 vCPUs (Intel Xeon)."]}}